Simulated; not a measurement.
{"material": "Cmcm TiSi₂(001) on P4/mmm PdHg(110)", "family": "joints between two conductors", "design": {"substrate": "PdHg", "film": "TiSi2 Cmcm", "fit": 1}, "method": "One abrupt interface between two stoichiometric slabs in vacuum, at 0 K, with the film strained to the substrate. Each crystal was relaxed beforehand in r²SCAN+rVV10 in VASP. The learned potential PET-MAD ranked its faces and endings, and with D3 chose the arrangement, and but for a ferromagnet set the film's thinning and inner displacements and each slab's far face, which DFT holds as they are. r²SCAN+rVV10 in our DFT code (PAW, 480 eV, dipole correction) relaxed up to 6 Å on each side of the interface, and the same atoms of each slab alone, for up to three pairs of endings. The values are those of the pair with the highest work of separation less what its two cuts cost in the potential.", "check_against_measurements": {"summary": "The works were compared with published values for 30 pairs. The 6 pairs of solid elements, whose values rest on estimated surface energies, were 0.27 J/m² off (root mean square), but the 24 of a metal on a carbide, nitride or boride, mostly measured as liquid drops and then raised by 28% (the median by which the solid metals' calculated surface energies exceed their liquids' measured surface tensions), were 1.3 J/m² too high on average, and their differences hardly beat predicting none (1.15 against 1.26 J/m²). The work functions of 41 faces, nearly all of elements, were 0.31 eV off, and 0.11 eV too low on average. Works between other compounds, and the distance, are unchecked. About a fifth of the library was added after this comparison: most of its magnets, ordered alloys and semimetals, every crystal of over 24 atoms, and those with Pr, Nd or a noble gas.", "properties": {"work of separation": {"bar": "missed, with an error in a change of 1.18 J/m², against a bar of 0.45 and 1.44 for predicting no change", "least_change_taken_as_resolved": "1.45 J/m²"}, "contact potential": {"bar": "missed, with an error in a change of 0.41 eV, against a bar of 0.30 and 0.82 for predicting no change", "least_change_taken_as_resolved": "0.45 eV"}}}, "warnings": ["Nothing tests whether the two crystals would react, or whether this interface could be grown. Other faces, endings or oxygen contents can give very different values."], "substrate": {"formula": "PdHg", "space_group": "P4/mmm", "lattice_lengths_A": [3.03, 3.03, 3.791], "face": "(110)", "cells_in_the_ending": 1, "outer_planes_before_relaxing": "PdHg, PdHg at 2.1 Å", "bare_work_function_eV": 4.52}, "film": {"formula": "TiSi2", "space_group": "Cmcm", "lattice_lengths_A": [3.522, 13.501, 3.563], "face": "(001)", "cells_in_the_ending": 1, "outer_planes_before_relaxing": "TiSi₂, TiSi₂ at 1.8 Å", "bare_work_function_eV": 4.61}, "fit": "4 cells of TiSi₂(001) on 6 of PdHg(110), with [310] along [1-10], in 97.5 Å² and 156 atoms; the film is strained by +2.6% and −0.1% in the plane and −0.5% along its normal", "values": {"work_of_separation_J_per_m2": 2.3, "shortest_distance_across_A": 2.31, "contact_potential_eV": 0.09}, "standard_errors": {}, "definitions": {"work_of_separation_J_per_m2": "The energy to part the interface into two relaxed slabs, with the film still strained.", "shortest_distance_across_A": "The shortest distance between an atom of the substrate and one of the film.", "contact_potential_eV": "The film's work function less the substrate's, on the bare faces that join."}, "search": ["the learned potential PET-MAD, with D3's dispersion, relaxed 32 placings, and has a work of separation of 2.57 J/m² for this one", "PdHg ends, before relaxing and in one cell of its face, in PdHg, PdHg at 2.1 Å", "TiSi₂ ends, before relaxing and in one cell of its face, in TiSi₂, TiSi₂ at 1.8 Å"], "other_endings": [], "bonding": "shortest distance across 2.31 Å (Si–Pd, the film's atom first); contacts within 1.17 times their covalent radii and 0.7 Å of both atoms' shortest: Si–Pd 10.3 per nm² at 2.31–2.56 Å, Si–Hg 5.1 per nm² at 2.55–2.74 Å, Ti–Pd 4.1 per nm² at 2.57–3.16 Å, Ti–Hg 6.2 per nm² at 2.71–3.20 Å", "structure": {"cell_A": [[0.0, 8.57, 0.0], [-11.372, 0.0, 0.0], [0.0, 0.0, 38.4]], "symbols": "Pd Hg Pd Hg Pd Hg Pd Hg Pd Hg Pd Hg Pd Hg Pd Hg Pd Hg Pd Hg Pd Hg Pd Hg Pd Hg Pd Hg Pd Hg Pd Hg Pd Hg Pd Hg Pd Hg Pd Hg Pd Hg Pd Hg Pd Hg Pd Hg Pd Hg Pd Hg Pd Hg Pd Hg Pd Hg Pd Hg Pd Hg Pd Hg Pd Hg Pd Hg Pd Hg Pd Hg Ti Si Si Ti Si Si Ti Si Si Ti Si Si Ti Si Si Ti Si Si Ti Si Si Ti Si Si Ti Si Si Ti Si Si Ti Si Si Ti Si Si Ti Si Si Ti Si Si Ti Si Si Ti Si Si Ti Si Si Ti Si Si Ti Si Si Ti Si Si Ti Si Si Ti Si Si Ti Si Si Ti Si Si Ti Si Si Ti Si Si Ti Si Si Ti Si Si", "substrate_atoms": 72, "positions_from_the_learned_potential_A": [[-7.59, 2.14, 7.65], [-5.69, 8.57, 7.29], [-7.59, 0.0, 9.62], [-5.69, 2.14, 9.64], [-7.58, 2.14, 11.76], [-5.69, 8.57, 11.76], [-7.64, 8.57, 13.9], [-5.72, 2.13, 13.86], [-7.64, 2.15, 15.98], [-5.74, 8.56, 16.0], [-7.35, 0.11, 18.6], [-5.55, 2.3, 17.87], [-7.59, 6.43, 7.65], [-5.69, 4.28, 7.29], [-7.59, 4.29, 9.62], [-5.69, 6.43, 9.64], [-7.58, 6.43, 11.76], [-5.69, 4.28, 11.76], [-7.63, 4.29, 13.88], [-5.71, 6.44, 13.86], [-7.61, 6.43, 16.03], [-5.64, 4.33, 15.9], [-7.41, 4.25, 18.18], [-5.62, 6.36, 18.05], [-3.8, 2.14, 7.65], [-1.9, 8.57, 7.29], [-3.8, 0.0, 9.62], [-1.9, 2.14, 9.64], [-3.79, 2.14, 11.76], [-1.9, 8.57, 11.76], [-3.79, 8.56, 13.86], [-1.83, 2.14, 13.86], [-3.74, 2.12, 15.84], [-1.92, 8.56, 16.04], [-4.12, 0.04, 18.39], [-1.92, 2.12, 18.12], [-3.8, 6.43, 7.65], [-1.9, 4.28, 7.29], [-3.8, 4.29, 9.62], [-1.9, 6.43, 9.64], [-3.79, 6.43, 11.76], [-1.9, 4.28, 11.76], [-3.74, 4.29, 13.86], [-1.85, 6.43, 13.89], [-3.77, 6.46, 15.94], [-1.94, 4.3, 16.11], [-3.95, 4.32, 19.18], [-2.02, 6.45, 18.16], [-0.01, 2.14, 7.65], [-9.48, 8.57, 7.29], [-0.0, 0.0, 9.62], [-9.48, 2.14, 9.64], [-0.0, 2.14, 11.76], [-9.48, 8.57, 11.76], [-11.34, 8.56, 13.94], [-9.51, 2.13, 13.9], [-11.37, 2.14, 16.06], [-9.44, 8.56, 16.2], [-0.11, 8.5, 18.2], [-9.56, 2.16, 18.28], [-0.01, 6.43, 7.65], [-9.48, 4.28, 7.29], [-0.0, 4.29, 9.62], [-9.48, 6.43, 9.64], [-0.0, 6.43, 11.76], [-9.48, 4.28, 11.76], [-11.36, 4.29, 13.93], [-9.5, 6.43, 13.92], [-11.37, 6.42, 16.09], [-9.48, 4.28, 16.09], [-0.04, 4.31, 18.26], [-9.44, 6.35, 18.26], [-5.69, 2.08, 30.89], [-8.75, 6.84, 31.11], [-8.33, 1.58, 30.94], [-9.63, 8.55, 29.24], [-6.74, 3.62, 29.19], [-6.94, 0.49, 29.26], [-5.71, 2.06, 27.42], [-8.55, 7.02, 27.46], [-8.37, 1.55, 27.45], [-9.61, 8.56, 25.7], [-6.74, 3.63, 25.7], [-6.95, 0.49, 25.7], [-5.7, 2.07, 23.97], [-8.55, 7.0, 23.97], [-8.36, 1.58, 23.96], [-9.62, 8.56, 22.3], [-6.77, 3.66, 22.18], [-6.91, 0.49, 22.24], [-5.75, 2.05, 20.54], [-8.4, 7.31, 20.38], [-8.34, 1.42, 20.48], [-8.53, 4.23, 30.89], [-0.22, 0.41, 31.11], [-11.17, 3.72, 30.94], [-1.1, 2.12, 29.24], [-9.59, 5.77, 29.19], [-9.78, 2.64, 29.26], [-8.55, 4.2, 27.42], [-0.03, 0.6, 27.46], [-11.21, 3.7, 27.45], [-1.08, 2.13, 25.7], [-9.59, 5.77, 25.7], [-9.79, 2.63, 25.7], [-8.55, 4.22, 23.95], [-0.03, 0.59, 23.98], [-11.2, 3.7, 23.94], [-1.1, 2.11, 22.25], [-9.52, 5.87, 22.14], [-9.8, 2.62, 22.17], [-8.66, 4.2, 20.48], [-11.36, 0.54, 20.42], [-11.27, 3.64, 20.49], [-0.0, 6.37, 30.89], [-3.07, 2.56, 31.11], [-2.65, 5.86, 30.94], [-3.94, 4.26, 29.24], [-1.06, 7.91, 29.19], [-1.25, 4.78, 29.26], [-0.02, 6.34, 27.42], [-2.87, 2.74, 27.46], [-2.68, 5.84, 27.45], [-3.92, 4.28, 25.7], [-1.06, 7.91, 25.7], [-1.26, 4.78, 25.7], [-0.0, 6.34, 23.97], [-2.9, 2.72, 23.94], [-2.7, 5.84, 23.93], [-3.97, 4.26, 22.21], [-0.99, 7.91, 22.22], [-1.24, 4.78, 22.17], [-11.34, 6.39, 20.48], [-2.94, 2.56, 20.43], [-2.66, 5.87, 20.56], [-2.85, 8.51, 30.89], [-5.91, 4.7, 31.11], [-5.49, 8.0, 30.94], [-6.78, 6.41, 29.24], [-3.9, 1.48, 29.19], [-4.09, 6.92, 29.26], [-2.87, 8.48, 27.42], [-5.71, 4.88, 27.46], [-5.52, 7.98, 27.45], [-6.77, 6.42, 25.7], [-3.9, 1.48, 25.7], [-4.1, 6.92, 25.7], [-2.86, 8.48, 23.96], [-5.72, 4.86, 23.94], [-5.52, 7.98, 23.96], [-6.76, 6.41, 22.22], [-3.94, 1.42, 22.21], [-4.13, 6.95, 22.12], [-2.71, 8.51, 20.51], [-6.09, 4.8, 20.21], [-5.65, 8.01, 20.34]], "relaxed_positions_A": [[-7.59, 2.14, 7.65], [-5.69, 8.57, 7.29], [-7.59, 0.0, 9.62], [-5.69, 2.14, 9.64], [-7.58, 2.14, 11.76], [-5.69, 8.57, 11.76], [-7.65, 8.57, 13.89], [-5.73, 2.14, 13.86], [-7.64, 2.15, 15.96], [-5.77, 8.56, 15.99], [-7.34, 0.13, 18.62], [-5.56, 2.27, 17.84], [-7.59, 6.43, 7.65], [-5.69, 4.28, 7.29], [-7.59, 4.29, 9.62], [-5.69, 6.43, 9.64], [-7.58, 6.43, 11.76], [-5.69, 4.28, 11.76], [-7.64, 4.29, 13.88], [-5.71, 6.45, 13.86], [-7.6, 6.42, 16.01], [-5.62, 4.33, 15.89], [-7.38, 4.24, 18.16], [-5.63, 6.38, 18.03], [-3.8, 2.14, 7.65], [-1.9, 8.57, 7.29], [-3.8, 0.0, 9.62], [-1.9, 2.14, 9.64], [-3.79, 2.14, 11.76], [-1.9, 8.57, 11.76], [-3.79, 8.56, 13.86], [-1.82, 2.14, 13.87], [-3.76, 2.14, 15.8], [-1.96, 8.57, 16.05], [-4.09, 0.03, 18.33], [-1.93, 2.1, 18.11], [-3.8, 6.43, 7.65], [-1.9, 4.28, 7.29], [-3.8, 4.29, 9.62], [-1.9, 6.43, 9.64], [-3.79, 6.43, 11.76], [-1.9, 4.28, 11.76], [-3.74, 4.29, 13.84], [-1.85, 6.43, 13.9], [-3.78, 6.45, 15.92], [-1.94, 4.29, 16.1], [-3.95, 4.31, 19.2], [-2.04, 6.45, 18.15], [-0.01, 2.14, 7.65], [-9.48, 8.57, 7.29], [-0.0, 0.0, 9.62], [-9.48, 2.14, 9.64], [-0.0, 2.14, 11.76], [-9.48, 8.57, 11.76], [-11.36, 8.56, 13.93], [-9.52, 2.12, 13.92], [-11.38, 2.13, 16.04], [-9.43, 8.56, 16.23], [-0.11, 8.47, 18.19], [-9.56, 2.18, 18.24], [-0.01, 6.43, 7.65], [-9.48, 4.28, 7.29], [-0.0, 4.29, 9.62], [-9.48, 6.43, 9.64], [-0.0, 6.43, 11.76], [-9.48, 4.28, 11.76], [-11.35, 4.29, 13.91], [-9.5, 6.44, 13.94], [-11.36, 6.42, 16.06], [-9.48, 4.28, 16.1], [-0.08, 4.33, 18.23], [-9.43, 6.32, 18.25], [-5.68, 2.08, 30.94], [-8.75, 6.84, 31.15], [-8.33, 1.58, 30.99], [-9.62, 8.55, 29.29], [-6.74, 3.62, 29.23], [-6.93, 0.49, 29.3], [-5.7, 2.06, 27.46], [-8.55, 7.02, 27.5], [-8.36, 1.55, 27.49], [-9.6, 8.56, 25.75], [-6.74, 3.63, 25.75], [-6.94, 0.49, 25.74], [-5.69, 2.07, 23.97], [-8.56, 6.99, 23.99], [-8.36, 1.57, 23.97], [-9.62, 8.56, 22.3], [-6.74, 3.67, 22.18], [-6.92, 0.48, 22.22], [-5.73, 2.06, 20.54], [-8.44, 7.3, 20.37], [-8.34, 1.45, 20.47], [-8.53, 4.22, 30.94], [-0.22, 0.41, 31.15], [-11.17, 3.72, 30.99], [-1.09, 2.12, 29.29], [-9.58, 5.77, 29.23], [-9.77, 2.64, 29.3], [-8.55, 4.2, 27.46], [-0.02, 0.6, 27.5], [-11.2, 3.7, 27.49], [-1.07, 2.13, 25.75], [-9.58, 5.77, 25.75], [-9.78, 2.63, 25.74], [-8.53, 4.22, 23.96], [-0.04, 0.59, 24.0], [-11.19, 3.7, 23.96], [-1.1, 2.11, 22.23], [-9.5, 5.87, 22.13], [-9.8, 2.61, 22.15], [-8.64, 4.2, 20.47], [-11.37, 0.53, 20.41], [-11.26, 3.68, 20.47], [0.0, 6.37, 30.94], [-3.06, 2.55, 31.15], [-2.64, 5.86, 30.99], [-3.93, 4.26, 29.29], [-1.05, 7.91, 29.23], [-1.25, 4.78, 29.3], [-0.02, 6.34, 27.46], [-2.86, 2.74, 27.5], [-2.67, 5.84, 27.49], [-3.92, 4.27, 25.75], [-1.05, 7.91, 25.75], [-1.25, 4.78, 25.74], [0.01, 6.35, 23.98], [-2.9, 2.72, 23.97], [-2.69, 5.85, 23.95], [-3.95, 4.26, 22.21], [-0.98, 7.93, 22.21], [-1.24, 4.77, 22.17], [-11.34, 6.38, 20.48], [-2.93, 2.58, 20.43], [-2.65, 5.86, 20.56], [-2.84, 8.51, 30.94], [-5.9, 4.7, 31.15], [-5.48, 8.0, 30.99], [-6.78, 6.41, 29.29], [-3.89, 1.48, 29.23], [-4.09, 6.92, 29.3], [-2.86, 8.48, 27.46], [-5.71, 4.88, 27.5], [-5.52, 7.98, 27.49], [-6.76, 6.42, 25.75], [-3.89, 1.48, 25.75], [-4.1, 6.92, 25.74], [-2.85, 8.48, 23.97], [-5.73, 4.86, 23.97], [-5.51, 7.98, 23.97], [-6.77, 6.41, 22.19], [-3.92, 1.44, 22.2], [-4.14, 6.95, 22.11], [-2.72, 8.5, 20.51], [-6.08, 4.78, 20.22], [-5.58, 8.05, 20.34]], "largest_force_eV_per_A": 0.018}, "run_times": ["structure search with the learned potential PET-MAD and D3 (156 atoms): 250 s on 16 vCPUs (AMD EPYC).", "r²SCAN+rVV10 relaxation of a slab in our DFT code, 3 runs (72 to 156 atoms): 46 to 345 s each on 16 vCPUs (AMD EPYC).", "r²SCAN+rVV10 single point of a slab in our DFT code, 3 runs (72 to 156 atoms): 59 to 380 s each on 16 vCPUs (AMD EPYC, Intel Xeon)."]}